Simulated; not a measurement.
{"title": "CBr₄(g) → CBr₃* + Br*, at the two atoms of one dimer (bare As and bare As) on GaAs(001)-c(4×4)β", "sort": "dissociative adsorption", "process": "epitaxy on GaAs from the vapour, or its doping, pretreatment or contamination", "equation": "CBr₄(g) → CBr₃* + Br*", "surface": "GaAs(001)-c(4×4)β: blocks of three As dimers on a whole layer of As. It is clean. The site is the two atoms of one dimer (As and As), which are bare. That dimer is the middle one of its block. In the equation, * marks a group on the surface.", "molecules": ["carbon tetrabromide"], "series": [{"series": "dissociative adsorption, as the reaction changes (crystal: GaAs; face: (001)-c(4×4)β; cover of the other sites: none; at the two atoms of one dimer (bare As and bare As))", "what_changes": "the reaction", "here": "CBr₄(g) → CBr₃* + Br*"}, {"series": "dissociative adsorption, as the crystal changes (reaction: CBr₄(g) → CBr₃* + Br*; face: (001)-c(4×4)β; cover of the other sites: none; at the two atoms of one dimer (bare As and bare As))", "what_changes": "the crystal", "here": "GaAs"}, {"series": "dissociative adsorption, as the face changes (reaction: CBr₄(g) → CBr₃* + Br*; crystal: GaAs; cover of the other sites: none)", "what_changes": "the face", "here": "(001)-c(4×4)β, at the two atoms of one dimer (bare As and bare As)"}], "method": {"slab": "The slab has 8 atomic layers, and was built at the bulk's r²SCAN+rVV10 lattice constants. Its lowest two layers are held, as is the underside's ending of H on three dangling bonds in four. The top's reconstruction and cover were chosen, and weren't tested against others. For this record DFT relaxed all but the 28 held atoms of the slab's 74 (Ga₂₄As₃₈H₁₂), in a periodic cell of 11.30 by 11.30 Å at 90° (1.28 nm²) that is 27.5 Å high.", "dft": "Plane-wave PAW DFT in our DFT code, with a cutoff of 510 eV (around which the plane waves fade out), a 2×2 mesh of k-points shifted from Γ by 0.5 and 0.5 of a step, Gaussian smearing of 0.02 eV and a dipole correction. Each gas is one molecule in a box, at the same cutoff. Structures were converged on r²SCAN+rVV10's own forces, to 0.03 eV/Å unless a doubt says otherwise, by our optimiser, in which a learned potential only chooses the next point. Each energy is then a single point with a search for lower electronic states, magnetic ones included. The values in HSE06-D3(BJ), rev-vdW-DF2 and RPBE are such single points on r²SCAN+rVV10's structures, and not those methods' own minima or saddles. RPBE has no dispersion term, so can put a state that dispersion binds, as it does a large adsorbed molecule, far too high.", "search": "Paths were searched with the potential PET-MAD (PET-MAD-S 1.6, learned from r²SCAN without spin), with D3(BJ) added. From 2 choices of reacting atoms it relaxed 240 poses with the bonds half made, tried to climb from 0 of them to saddles, and drove the bonds from 78 other starts, and found 0 paths. A path, or another reaction altogether, may exist.", "zero_point_terms": "They are harmonic, from the vibrations of 11 atoms at and around the reacting bonds, with all the others held. Each is for r²SCAN+rVV10's own states, and needn't suit a method whose value is between others."}, "known_errors": ["This sort of step missed our check against measurements. Against 3 measured activation energies of hydrides' and HCl's sticking on Si(001) and Ge(001), with zero-point terms added and the lowest of our mechanisms for each, r²SCAN+rVV10 was off by 0.33 eV on average (98% of their mean size), and too low in each. On the same structures the error was 0.26 eV (77%) in HSE06-D3(BJ), 0.21 eV (62%) in rev-vdW-DF2, 0.19 eV (57%) in RPBE. An apparent activation energy of sticking is only a rough measure of the saddle's energy from the gas.", "In 94 random steps of this kind, a second search with two to four times the tries found a path more than 0.1 eV lower, or one with no barrier, in 6, where barriers averaged 1.0 eV. Six slower ones hadn't ended, and neither search can find a mechanism that wasn't among its routes.", "On our structures, mostly of non-metals, VASP's single points repeated 133 of r²SCAN+rVV10's barriers to 0.008 eV on average (1% of their mean size), and 159 reaction energies to 0.012 eV (1%). A finer k-mesh moved such values by under 0.01 eV on average (under 1%), and by 0.17 eV at most.", "Energies are electronic ones, extrapolated to no smearing, with no zero-point, thermal or entropy terms and no spin–orbit coupling. They hold for this slab and coverage, and the slab's size wasn't varied for this case."], "reacting_bonds": {"where_the_product's_search_began": "CBr₃ goes to a surface As atom and Br to the other", "bonds_to_form": ["C75–As6", "Br76–As4"], "bonds_to_break": ["C75–Br76"], "bonds_free_to_break_or_stay": ["As4–As6"]}, "outcome": "No path for this step was found, so the barrier is unknown. One search ended thus: “The search with the potential found no path.” The surface after the step is the product that the potential put first, relaxed by DFT. The lowest product found is another.", "values": [{"quantity": "barrier", "definition": "No path was found.", "eV": null}, {"quantity": "reaction energy", "definition": "The energy of the surface after the step less that of the reactants apart. It's negative where the step releases energy.", "eV": {"r²SCAN+rVV10": -0.43, "HSE06-D3(BJ)": -0.68, "rev-vdW-DF2": -0.45, "RPBE": 0.76}, "agreement": "The slab's 3 methods with dispersion agree on the sign, and span 0.25 eV, or 58% of r²SCAN+rVV10's value. RPBE, without dispersion, has the opposite sign to r²SCAN+rVV10.", "zero_point_term_to_add_eV": {"r²SCAN+rVV10": 0.0}}, {"quantity": "reaction energy to the lowest product found", "definition": "The same equation's energy, to the lowest product of a separate search over sites and conformers, which was built by rule and relaxed by DFT. No path to that product was calculated. This case's series take this value. Its route or site, before it relaxed: CBr₃ goes to a surface As atom and Br to the other. In it As4 is bonded to C75, As10, As11 and As6; As6 is bonded to Br76, As12, As14 and As4; C75 is bonded to Br78, Br77, Br79 and As4; Br76 is bonded to As6.", "eV": {"r²SCAN+rVV10": -1.15, "HSE06-D3(BJ)": -1.51, "rev-vdW-DF2": -1.05, "RPBE": 0.16}, "agreement": "The slab's 3 methods with dispersion agree on the sign, and span 0.46 eV, or 40% of r²SCAN+rVV10's value. RPBE, without dispersion, has the opposite sign to r²SCAN+rVV10."}], "states": {"about": "All of these are r²SCAN+rVV10's, unless a key names another method. An atom's number is its place in the cell, and a bonded neighbour is any atom within about 1.3 times the sum of the covalent radii, which at a saddle can be a mere contact. Energies count from the surface before the step, with any arriving gas far away. Bader's charges are left out where their basins were doubtful, and on a slab with covalent bonds between like atoms, where their signs can mislead. Löwdin's are on another scale, and are too positive by the electrons that their orbitals miss, as their mean shows. A slab's gap and edges are those of the whole thin slab at its k-points, surface states and underside included, so they aren't the material's own. Those points omit Γ, so they can overstate even the slab's gap, and serve only to compare states. Where a molecule has no bound empty level, its LUMO is a state of its box. The dipole is the whole cell's, and is positive where its positive end is on top.", "in_order": [{"state": "the surface before the step", "is": "a minimum", "lengths_Å": {"As4–As6": 2.57}, "bonded_neighbours_Å": {"As4": "As10 2.50, As11 2.50, As6 2.57", "As6": "As12 2.50, As14 2.50, As4 2.57"}, "loewdin_charges_e": {"As4": 0.08, "As6": 0.08, "mean of all atoms": 0.03}, "gap_eV": {"r²SCAN+rVV10": 1.23, "HSE06-D3(BJ)": 1.66}, "band_edges_from_the_vacuum_eV": {"r²SCAN+rVV10": {"highest_filled": -5.29, "lowest_empty": -4.06}, "HSE06-D3(BJ)": {"highest_filled": -5.51, "lowest_empty": -3.84}}, "dipole_e_Å": -0.42}, {"state": "the arriving gas", "is": "a molecule of CBr₄", "lengths_Å": {"C75–Br76": 1.94}, "bonded_neighbours_Å": {"C75": "Br76 1.94, Br77 1.94, Br79 1.94, Br78 1.94", "Br76": "C75 1.94"}, "loewdin_charges_e": {"C75": -0.11, "Br76": 0.07, "mean of all atoms": 0.04}, "homo_lumo_gap_eV": {"r²SCAN+rVV10": 3.76, "HSE06-D3(BJ)": 4.81}}, {"state": "the surface after the step", "is": "a minimum", "energy_eV": -0.43, "lengths_Å": {"C75–As6": 2.03, "Br76–As4": 2.53, "C75–Br76": 3.96, "As4–As6": 2.6}, "bonded_neighbours_Å": {"As4": "Br76 2.53, As10 2.55, As6 2.60, As11 2.84", "As6": "C75 2.03, As12 2.48, As14 2.54, As4 2.60", "C75": "Br77 1.93, Br79 1.94, Br78 1.97, As6 2.03", "Br76": "As4 2.53"}, "loewdin_charges_e": {"As4": 0.29, "As6": 0.43, "C75": -0.25, "Br76": -0.3, "mean of all atoms": 0.03}, "gap_eV": {"r²SCAN+rVV10": 0.85, "HSE06-D3(BJ)": 1.27}, "band_edges_from_the_vacuum_eV": {"r²SCAN+rVV10": {"highest_filled": -5.44, "lowest_empty": -4.58}, "HSE06-D3(BJ)": {"highest_filled": -5.66, "lowest_empty": -4.39}}, "dipole_e_Å": -0.52}]}, "structures": {"about": "Positions in Å of the reacting groups and the atoms that hold them, with the vacuum along +z. The slab is periodic in its plane, so two bonded atoms may be printed a cell apart. The minima and saddles are r²SCAN+rVV10's.", "the surface before the step": "As4 6.20 6.20 16.72; As6 8.02 8.02 16.73; As10 7.18 4.41 15.28; As11 4.41 7.18 15.28; As12 9.81 7.06 15.28; As14 7.06 9.81 15.28", "the surface after the step": "As4 6.36 6.06 17.15; As6 8.04 7.95 16.54; As10 7.23 4.37 15.46; As11 4.40 7.10 15.38; As12 9.98 6.98 15.33; As14 6.98 9.86 15.24; C75 8.69 8.83 18.25; Br76 7.57 5.14 19.17; Br77 10.09 7.82 19.11; Br78 9.42 10.56 17.68; Br79 7.14 9.03 19.41"}, "run_times": ["relaxations with the learned potential PET-MAD and D3(BJ) (74 atoms): 26 s on 8 vCPUs (AMD EPYC).", "search for the step's paths with the learned potential PET-MAD and D3(BJ), 2 runs (79 atoms): 1,757 to 8,333 s each on 16 vCPUs (AMD EPYC, Intel Xeon).", "search for the lowest product with the learned potential PET-MAD and D3(BJ) (79 atoms): 198 s on 16 vCPUs (AMD EPYC).", "r²SCAN+rVV10 relaxation in our DFT code, with the learned potential PET-MAD choosing the steps, 7 runs (74 to 79 atoms): 61 to 611 s each on 16 vCPUs (AMD EPYC, AMD EPYC 9755, Intel Xeon).", "r²SCAN+rVV10 single point in our DFT code, with a search for lower electronic states, 7 runs (74 to 79 atoms): 113 to 346 s each on 16 vCPUs (AMD EPYC, Intel Xeon).", "r²SCAN+rVV10 relaxation of a molecule in our DFT code, with the learned potential PET-MAD choosing the steps (5 atoms): 15 s on 8 vCPUs (AMD EPYC).", "r²SCAN+rVV10 single point of a molecule in our DFT code, with a search for lower electronic states (5 atoms): 13 s on 8 vCPUs (AMD EPYC).", "rev-vdW-DF2 single point in our DFT code, with a search for lower electronic states, 3 runs (74 to 79 atoms): 151 to 445 s each on 16 vCPUs (AMD EPYC, AMD EPYC 9755, Intel Xeon).", "RPBE single point in our DFT code, with a search for lower electronic states, 3 runs (74 to 79 atoms): 81 to 273 s each on 16 vCPUs (AMD EPYC, Intel Xeon).", "HSE06-D3(BJ) single point in our DFT code, with a search for lower electronic states (79 atoms): 24 s on one H100.", "rev-vdW-DF2 single point of a molecule in our DFT code, with a search for lower electronic states (5 atoms): 54 s on 8 vCPUs (Intel Xeon).", "RPBE single point of a molecule in our DFT code, with a search for lower electronic states (5 atoms): 26 s on 8 vCPUs (Intel Xeon).", "HSE06-D3(BJ) single point of a molecule in our DFT code, with a search for lower electronic states (5 atoms): 25 s on 8 vCPUs (AMD EPYC 9755).", "HSE06-D3(BJ) single point in our DFT code, with a search for lower electronic states, 2 runs (74 to 79 atoms): 681 to 867 s each on 16 vCPUs (AMD EPYC).", "r²SCAN+rVV10 force constants by finite differences in our DFT code, 2 runs (74 to 79 atoms): 542 to 919 s each on 16 vCPUs (AMD EPYC).", "r²SCAN+rVV10 force constants by finite differences in our DFT code (5 atoms): 112 s on 8 vCPUs (AMD EPYC 9755)."]}